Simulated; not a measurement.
{"formula": "AgGeO3", "space_group": "Pmma", "property": "electric field gradients and quadrupole couplings", "method": {"name": "r²SCAN+rVV10", "program": "dft", "known_error": "In our tests on 74 crystals, none a known magnet or with a U, 83 quadrupole couplings lay typically 10% from the measured ones, but small ones can be far off, and in four salts with nearly degenerate d orbitals Fe's Mössbauer splittings were mostly 1.6 to 3 times too large."}, "notes": ["The gradients are for atoms at rest. Vzz is the tensor's principal value of largest size. A coupling is the size of eQVzz/h, for the isotope's tabulated quadrupole moment Q (Stone, IAEA, INDC(NDS)-0833, 2021). A site's number counts its element's sites in the structure's order.", "The gradients are those of the magnetic state, whose order, uneven filling of the orbitals or slight distortion can give a site a gradient or an asymmetry that the structure's symmetry forbids. Where it makes a site's atoms differ, the largest is given. An NQR line leaves out the hyperfine field of that order, which would split it.", "The remaining notes are on the crystal's structure and ground state.", "Without a U, the gap in r²SCAN+rVV10 of a compound with moments on an open d shell can be several times too narrow.", "r²SCAN+rVV10 can choose the wrong magnetic order, or give one to a crystal that really has none."], "caution": "Some of these results are doubtful; see the notes after them.", "structure": {"cell": {"a": 10.714, "b": 3.172, "c": 3.759}, "sites": [["Ag", "2a", 0, 0, 0], ["Ge", "2f", 0.25, 0.5, 0.4265], ["O", "2e", 0.25, 0, 0.6547], ["O", "4j", 0.1094, 0.5, 0.19]], "relaxed_in": "r²SCAN+rVV10", "starting_structure": "a calculated one from the Alexandria database"}, "values": {"sites": {"Ag": {"Vzz_1e21_V_per_m2": 2.09, "asymmetry": 0.41}, "Ge": {"Vzz_1e21_V_per_m2": 8.98, "asymmetry": 0.87, "isotope": "73Ge", "quadrupole_coupling_size_MHz": 42.6, "highest_NQR_line_MHz": 6.64}, "O1": {"Vzz_1e21_V_per_m2": 13.4, "asymmetry": 0.58, "Vzz_axis": "along b", "isotope": "17O", "quadrupole_coupling_size_MHz": 8.29, "highest_NQR_line_MHz": 2.35}, "O2": {"Vzz_1e21_V_per_m2": -11.3, "asymmetry": 0.47, "Vzz_axis": "at 89° to its shortest bond (to Ge)", "isotope": "17O", "quadrupole_coupling_size_MHz": 7.0, "highest_NQR_line_MHz": 2.02}}}, "ground_state": {"method": "r²SCAN+rVV10", "program": "dft", "energy_above_hull_meV_per_atom": 145, "magnetic_order": "antiferromagnetic"}, "notes_on_the_results": {"notes": ["By Löwdin's projections, O1's p orbital along the axis of Vzz holds 1.46 electrons, and the two across it 1.79 each on average; O2's p orbital along the axis of Vzz holds 1.86 electrons, and the two across it 1.60 each on average. These counts move charge from anions to cations, so they compare only between sites with like neighbours, and to about 0.03 electron. In our tests such counts followed large changes of a gradient, but not always those of about 10%.", "Where the asymmetry is near 1, Vzz's sign and axis say little.", "The remaining notes are on the crystal's structure and ground state.", "The crystal's relaxation moved far from the starting structure.", "Started from a learned potential's guess instead, DFT relaxes the crystal into another form, with space group Pmma and 12.67 Å³ per atom, which is 10 meV per atom lower.", "Another structure of this formula, one from the Materials Project in space group Pmma too but with its atoms arranged differently, lies 40 meV per atom below the crystal."]}, "run_times": {"this_property": ["r²SCAN+rVV10 single point with electric field gradients (20 atoms, 150 k-points, spin-polarised): 19 s on 16 vCPUs (AMD EPYC).", "r²SCAN+rVV10 single point (20 atoms, 150 k-points, spin-polarised): 20 s on 16 vCPUs (AMD EPYC).", "Together these used 10 vCPU-minutes."]}}